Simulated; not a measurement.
{"formula": "Sr2ZnN2", "space_group": "I4/mmm", "property": "point defect", "of": {"defect": "La on Sr's site"}, "method": {"name": "r²SCAN supercell at one k-point, searched from several starting structures in PBEsol, corrected for its size, and set against HSE06's band edges", "program": "VASP 6.6.1, with our DFT code for the band edges and the permittivity, and pydefect 0.10.1 for the correction", "known_error": "Twenty donors' levels were 0.15 eV from measured ones on average, but the seven deeper than 0.1 eV were 0.4 off and the worst 1.4; formation energies were 0.5 eV off for Schottky and Frenkel pairs, nearly all in halides, and a like calculation of neutral oxygen vacancies was 0.8 eV off."}, "notes": ["Charges from +1 to −1 were calculated, in a supercell of 60 atoms whose images lie 10.9 Å apart. There, at one mean-value k-point, away from Γ, VASP relaxed ten defect structures with PBEsol, and then, with r²SCAN, the best at each charge that the defect held. A relaxation stops, often at its first step in the second functional, once it is predicted to gain under 4 meV more in the first or 8 meV in the second, and that gain is counted. One that runs out of steps may have up to 50 meV left. The size correction (after Kumagai and Oba) uses a static permittivity of 15.4.", "Only the nearest neighbours are listed, so longer bonds may be left out.", "The remaining notes are on the crystal's structure and ground state.", "The gap in r²SCAN is typically 20 to 30% too narrow, by our tests."], "caution": "Some of these results are doubtful; see the notes after them.", "structure": {"cell": {"a": 3.853, "c": 12.773}, "sites": [["Sr", "4e", 0, 0, 0.3415], ["Zn", "2a", 0, 0, 0], ["N", "4e", 0, 0, 0.1425]], "relaxed_in": "r²SCAN", "starting_structure": "a measured one from the Crystallography Open Database"}, "values": {"host_band_gap_eV": 1.67, "stable_charges": [1, 0], "further_charges_may_be_stable": true, "transition_levels": [{"charges": "+1/0", "above_valence_band_eV": null, "below_conduction_band_eV": null}], "formation_energy_with_fermi_level_at_valence_band_top_eV": {"+1": -1.06, "0": null}, "formation_energy_with_fermi_level_in_mid_gap_eV": -0.23, "growth_for_these_energies": {"favours_the_defect": "most", "chemical_potentials_from_elements_at_0_K_eV": {"La": -2.03, "Sr": -0.69}, "in_equilibrium_with": ["N₂ gas at 1000 K and 1 bar", "solid Sr₄Zn₅₁ from the Materials Project", "solid LaN from our own calculations"]}}, "ground_state": {"method": "r²SCAN", "program": "our DFT code", "energy_above_hull_meV_per_atom": 0, "magnetic_order": "none"}, "notes_on_the_results": {"notes": ["Aligned by the mean electrostatic potential, HSE06's valence-band top lies 0.50 eV below r²SCAN's, and its conduction-band bottom 0.04 eV above r²SCAN's, whose gap is 1.13 eV with the supercell's settings. Unless it is said below, a deep level stays put while those edges move, so its depth changes by that edge's shift.", "The level (+1/0) isn't settled: at a charge of 0, the search for a trapped electron found only one that has at most a quarter of its orbital on any one atom, and whose depth this method can't give. It isn't known whether the defect can turn negative.", "At a charge of +1, it has 5 N at 2.36 to 2.64 Å, where Sr had 5 N at 2.54 to 2.73 Å.", "Where La has a partly filled d or f shell, its levels are less sure, since r²SCAN misplaces such a shell. At a charge of −1 the extra electrons spread widely from each of the search's usual starting structures that settled in PBEsol, whose conduction band lies too low. So four distorted starting structures were relaxed again at a k-point where that band lies 0.09 eV higher. None gave a settled structure with those electrons localised in the gap. A DX centre isn't ruled out.", "These further numbers aren't settled. At a charge of 0 the search for a trapped electron found one that is bound by 0.12 eV, but only 13% of it lies on its leading atom. The distortion that traps the electron costs 0.41 eV, so that its light would peak at 1.14 eV.", "These numbers aren't settled, and are only for information. With the Fermi level at the valence-band top, the formation energy came out at 0.59 eV or less at a charge of 0. A bound isn't a run's energy, but that of the next charge with a weakly bound carrier added.", "N₂ is taken as no richer than at 1000 K and 1 bar, and all else is at 0 K. With the Fermi level less than 1.06 eV above the valence-band top its energy is below zero, so it would form until it had pushed the Fermi level back."]}, "run_times": {"this_property": ["Our DFT code, r²SCAN single point (5 atoms, 100 k-points): 5 s on 4 vCPUs (AMD EPYC).", "Our DFT code, HSE06 single point with band energies (5 atoms, 147 k-points, bands at 3 k-points): 39 s on 16 vCPUs (AMD EPYC).", "Our DFT code, r²SCAN single point with band energies (5 atoms, 243 k-points, bands at 4 k-points): 7 s on 4 vCPUs (AMD EPYC).", "Our DFT code, r²SCAN DFPT Γ-point phonons, permittivity and Born charges with their ground state (5 atoms, 243 k-points, further k-points of its own for the field's response): 18 s on 16 vCPUs (AMD EPYC).", "pydefect, finite-size charge corrections, 16 runs: 2 to 5 s each on 4 vCPUs, summing to 44 s.", "Its runs, timed or not, include those on the perfect crystal, and any on an element, but not those behind its hull of competing phases."]}}